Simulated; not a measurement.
{"series": "Core levels after adsorption of the β-diketones on amorphous HfO₂ with 6.7 OH per nm²", "what_changes": "the end groups", "about": "These values are gathered from the members' own records, and the series may have further members that aren't given here. A pair of members is compared in the methods that have both. The methods disagree on it if two put it in opposite orders, each by more than any stated margin, and it's otherwise too close to tell if one is within that margin. Signs are counted likewise. A percentage is null where the mean size is within the margin. Agreement between methods doesn't show that they're right.", "quantities": [{"quantity": "O 1s binding energy from the clean face's vacuum level, in eV", "methods_and_checks": ["Plane-wave PAW DFT in VASP 6.6.1, as the difference of total energies with and without a core hole, corrected on a surface for the hole's periodic images. Each functional takes the same structure, which r²SCAN+rVV10 in our DFT code relaxed, mostly from a learned potential's proposal. Each element's binding energies are tied to one measured line, so the functionals' agreement on their size shows little, and it's their changes between members that test them. The runs have a frozen core, and on our test molecules r²SCAN's 2p shifts of Al, Si, P and S were on average 6 to 7% larger than all-electron PySCF's, by up to 0.6 eV, and some metals' were off by as large a share or more. A small shift whose initial- and final-state parts nearly cancel can be off by a larger one. A member with unlike atoms of an element gives the sort that its note names. Unless the quantity names an element, that atom can be of another element from one member to the next, as the one that binds comes first. Outside metals each face has its own zero, its vacuum level, so a change of binding energy between faces includes that of their potentials, and spectra wouldn't show it as it stands. Members can differ in their site and coverage, and their own records have the known errors."], "members": [{"member": "Hacac", "note": "1s of O in Hacac, bonded to C, and to Hf of the surface; its sort is unchecked against measurements", "r²SCAN": 536.91, "HSE06": 536.9, "PBEsol": 536.92}, {"member": "Hhfac", "note": "1s of O in Hhfac, bonded to H and C, and to Hf of the surface; its sort is unchecked against measurements", "r²SCAN": 538.11, "HSE06": 538.18, "PBEsol": 538.05}], "agreement": {"margin": 0.1, "all methods": {"on_each_member's_sign": {"agree": 2, "disagree": 0}, "on_each_pair's_order": {"agree": 1, "disagree": 0}}, "HSE06 against r²SCAN": {"on_each_member's_sign": {"agree": 2, "disagree": 0}, "on_each_pair's_order": {"agree": 1, "disagree": 0}, "mean_difference": 0.03, "mean_absolute_difference_as_percent_of_the_mean_size": 0.0, "mean_absolute_difference_in_changes_between_members_as_percent_of_their_mean_size": 6.7}, "PBEsol against r²SCAN": {"on_each_member's_sign": {"agree": 2, "disagree": 0}, "on_each_pair's_order": {"agree": 1, "disagree": 0}, "mean_difference": -0.025, "mean_absolute_difference_as_percent_of_the_mean_size": 0.0, "mean_absolute_difference_in_changes_between_members_as_percent_of_their_mean_size": 5.8}}}, {"quantity": "shift of the named atom's line from the free molecule's, in eV", "methods_and_checks": ["Plane-wave PAW DFT in VASP 6.6.1, as the difference of total energies with and without a core hole, corrected on a surface for the hole's periodic images. Each functional takes the same structure, which r²SCAN+rVV10 in our DFT code relaxed, mostly from a learned potential's proposal. Each element's binding energies are tied to one measured line, so the functionals' agreement on their size shows little, and it's their changes between members that test them. The runs have a frozen core, and on our test molecules r²SCAN's 2p shifts of Al, Si, P and S were on average 6 to 7% larger than all-electron PySCF's, by up to 0.6 eV, and some metals' were off by as large a share or more. A small shift whose initial- and final-state parts nearly cancel can be off by a larger one. A member with unlike atoms of an element gives the sort that its note names. Unless the quantity names an element, that atom can be of another element from one member to the next, as the one that binds comes first. Outside metals each face has its own zero, its vacuum level, so a change of binding energy between faces includes that of their potentials, and spectra wouldn't show it as it stands. Members can differ in their site and coverage, and their own records have the known errors."], "members": [{"member": "Hacac", "note": "1s of O in Hacac, bonded to C, and to Hf of the surface; counted from free Hacac's O bonded to C; its sort is unchecked against measurements", "r²SCAN": -0.3, "HSE06": -0.28, "PBEsol": -0.41}, {"member": "Hhfac", "note": "1s of F in Hhfac, bonded to C, and to Hf of the surface; counted from free Hhfac's F bonded to C (the one at 694.41 eV in r²SCAN, 1.32 Å from its heavy neighbour); its sort is unchecked against measurements", "r²SCAN": -1.19, "HSE06": -1.21, "PBEsol": -1.29}], "agreement": {"margin": 0.1, "all methods": {"on_each_member's_sign": {"agree": 2, "disagree": 0}, "on_each_pair's_order": {"agree": 1, "disagree": 0}}, "HSE06 against r²SCAN": {"on_each_member's_sign": {"agree": 2, "disagree": 0}, "on_each_pair's_order": {"agree": 1, "disagree": 0}, "mean_difference": 0.0, "mean_absolute_difference_as_percent_of_the_mean_size": 2.7, "mean_absolute_difference_in_changes_between_members_as_percent_of_their_mean_size": 4.5}, "PBEsol against r²SCAN": {"on_each_member's_sign": {"agree": 2, "disagree": 0}, "on_each_pair's_order": {"agree": 1, "disagree": 0}, "mean_difference": -0.105, "mean_absolute_difference_as_percent_of_the_mean_size": 14.1, "mean_absolute_difference_in_changes_between_members_as_percent_of_their_mean_size": 1.1}}}, {"quantity": "C 1s binding energy from the clean face's vacuum level, in eV", "methods_and_checks": ["Plane-wave PAW DFT in VASP 6.6.1, as the difference of total energies with and without a core hole, corrected on a surface for the hole's periodic images. Each functional takes the same structure, which r²SCAN+rVV10 in our DFT code relaxed, mostly from a learned potential's proposal. Each element's binding energies are tied to one measured line, so the functionals' agreement on their size shows little, and it's their changes between members that test them. The runs have a frozen core, and on our test molecules r²SCAN's 2p shifts of Al, Si, P and S were on average 6 to 7% larger than all-electron PySCF's, by up to 0.6 eV, and some metals' were off by as large a share or more. A small shift whose initial- and final-state parts nearly cancel can be off by a larger one. A member with unlike atoms of an element gives the sort that its note names. Unless the quantity names an element, that atom can be of another element from one member to the next, as the one that binds comes first. Outside metals each face has its own zero, its vacuum level, so a change of binding energy between faces includes that of their potentials, and spectra wouldn't show it as it stands. Members can differ in their site and coverage, and their own records have the known errors."], "members": [{"member": "Hacac", "note": "1s of C in Hacac, bonded to O and 2 C; its own record has a doubt; its sort is unchecked against measurements. Its energy was slow to settle, probably as electrons drifted into a level that the hole pulls down, so every functional's value may include some or all of that transfer. Its values, but for PBEsol's, are from a second start, which stops sooner, with less transfer of electrons, and where a transfer is real the first may be the better.", "HSE06": 292.59, "PBEsol": 292.12}, {"member": "Hhfac", "note": "1s of C in Hhfac, bonded to O and 2 C, and to O of the surface; its sort is unchecked against measurements", "r²SCAN": 293.52, "HSE06": 293.73, "PBEsol": 293.41}]}, {"quantity": "shift from the substrate's own line, of a surface atom that the species has changed, in eV", "methods_and_checks": ["Plane-wave PAW DFT in VASP 6.6.1, as the difference of total energies with and without a core hole, corrected on a surface for the hole's periodic images. Each functional takes the same structure, which r²SCAN+rVV10 in our DFT code relaxed, mostly from a learned potential's proposal. Each element's binding energies are tied to one measured line, so the functionals' agreement on their size shows little, and it's their changes between members that test them. The runs have a frozen core, and on our test molecules r²SCAN's 2p shifts of Al, Si, P and S were on average 6 to 7% larger than all-electron PySCF's, by up to 0.6 eV, and some metals' were off by as large a share or more. A small shift whose initial- and final-state parts nearly cancel can be off by a larger one. A member with unlike atoms of an element gives the sort that its note names. Unless the quantity names an element, that atom can be of another element from one member to the next, as the one that binds comes first. Outside metals each face has its own zero, its vacuum level, so a change of binding energy between faces includes that of their potentials, and spectra wouldn't show it as it stands. Members can differ in their site and coverage, and their own records have the known errors."], "members": [{"member": "Hacac", "note": "4f7/2 of surface Hf bonded to 6 O, and to O of the species; its sort is unchecked against measurements", "r²SCAN": 0.32, "HSE06": 0.34, "PBEsol": 0.3}, {"member": "Hhfac", "note": "4f7/2 of surface Hf bonded to 6 O, and to O of the species; its sort is unchecked against measurements", "r²SCAN": 0.48, "HSE06": 0.53, "PBEsol": 0.44}], "agreement": {"margin": 0.1, "all methods": {"on_each_member's_sign": {"agree": 2, "disagree": 0}, "on_each_pair's_order": {"agree": 1, "disagree": 0}}, "HSE06 against r²SCAN": {"on_each_member's_sign": {"agree": 2, "disagree": 0}, "on_each_pair's_order": {"agree": 1, "disagree": 0}, "mean_difference": 0.035, "mean_absolute_difference_as_percent_of_the_mean_size": 8.8, "mean_absolute_difference_in_changes_between_members_as_percent_of_their_mean_size": 18.8}, "PBEsol against r²SCAN": {"on_each_member's_sign": {"agree": 2, "disagree": 0}, "on_each_pair's_order": {"agree": 1, "disagree": 0}, "mean_difference": -0.03, "mean_absolute_difference_as_percent_of_the_mean_size": 7.5, "mean_absolute_difference_in_changes_between_members_as_percent_of_their_mean_size": 12.5}}}]}